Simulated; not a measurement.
{"formula": "La2RuZn16", "space_group": "R3m", "property": "orbital make-up of the electronic states", "method": {"name": "r²SCAN, with Löwdin's projections of the states", "program": "our DFT code", "known_error": "In our tests on 61 crystals, our DFT code and VASP agreed within 0.05 eV on a centre and 1 point on a share nine times in ten, but another choice of orbitals often changes a share by 10 to 60% of itself, and typically moves a centre by 0.1 eV, or by 0.3 for an early metal's d and 0.7 for a metal's p."}, "notes": ["Our DFT code projects the states on free atoms' orbitals, made orthogonal by Löwdin's method, and our own script averages over energy, so counts and shares are approximate.", "A shell's centre is the mean energy of the middle 80% of its filled states, over all its element's atoms, and its marks are the means around their 10% and 90% points. Its count includes its share of the bonds, so a formally empty shell has one too.", "In our tests against measurement (in arXiv:1505.05245 and arXiv:2007.11150), r²SCAN put the d states of Zn and Cd 1.6 to 3.2 eV too high.", "Energies are from the Fermi level, and states are counted down to −12 eV, or −17 for La 5d and Zn 3d. A shell may have gaps between its marks, so its centre is a mean and needn't be a level. Weight in a distant band can pull a mark far out, and the centre too.", "Densities of states are of both spins, and are converged to about 5%, except beside narrow peaks and in dips. Those at the Fermi level are averaged over about 0.1 eV, so beside a steep edge they take in its tail.", "The d shell of La is wide enough to take in part of the neighbours' states, so its weight in the filled states and at the Fermi level can be too high.", "The f shell of La is empty in the free atom, so its count is mixed in from other states, and its weight in the filled states and at the Fermi level depends much on the projection."], "caution": "Some of these results are doubtful; see the notes after them.", "values": {"filled_shells": {"La 5d": {"electrons_per_atom": 3.2, "centre_eV": -2.04, "lower_mark_eV": -6.5, "upper_mark_eV": -0.3}, "La 4f": {"electrons_per_atom": 0.2, "centre_eV": -1.49, "lower_mark_eV": -5.7, "upper_mark_eV": -0.2}, "Ru 4d": {"electrons_per_atom": 8.0, "centre_eV": -1.7, "lower_mark_eV": -4.4, "upper_mark_eV": -0.5}, "Zn 3d": {"electrons_per_atom": 10.0, "centre_eV": -7.54, "lower_mark_eV": -8.2, "upper_mark_eV": -7.0}}, "states_at_the_fermi_level_per_eV_per_atom": 0.4, "mean_states_per_eV_per_atom_in_ranges_from_the_fermi_level": {"−1.5 to 0 eV": 0.48, "−0.3 to 0 eV": 0.43, "0 to 0.3 eV": 0.38, "0 to 1.5 eV": 0.28}, "shares_at_the_fermi_level_percent": {"La 5d": 28, "Ru 4d": 14, "La 4f": 3, "Zn 3d": 2, "the rest": 53}, "states_at_the_fermi_level_per_eV_per_atom_of_its_element": {"La 5d": 1.07, "La 4f": 0.1, "Ru 4d": 1.1, "Zn 3d": 0.01}}, "structure": {"cell": {"a": 9.024, "c": 13.125}, "sites": [["La", "3a", 0, 0, 0], ["La", "3a", 0, 0, 0.3294], ["Ru", "3a", 0, 0, 0.5575], ["Zn", "3a", 0, 0, 0.7567], ["Zn", "9b", 0.1636, 0.8364, 0.4904], ["Zn", "9b", 0.1673, 0.8327, 0.1463], ["Zn", "9b", 0.1694, 0.8306, 0.8389], ["Zn", "18c", 0.0522, 0.3856, 0.3229]], "relaxed_in": "r²SCAN", "starting_structure": "a calculated one from the Alexandria database"}, "ground_state": {"method": "r²SCAN", "program": "our DFT code", "energy_above_hull_meV_per_atom": 15, "magnetic_order": "none"}, "notes_on_the_results": {"notes": ["Within 1.5 eV of the Fermi level the density of states, per eV and atom and averaged over about 0.1 eV, is highest (0.60) at the lower end of that range. Within 1.5 eV of the Fermi level it is lowest (0.21) at +0.65 eV.", "The rest of the states lies in shells that aren't named, such as most elements' outer s, or in no orbital, as between the atoms. At the Fermi level it is so large that the named shells are a poor description. Most metals' empty p shells aren't projected on, so their neighbours' counts and shares take in part of that weight."]}, "run_times": {"this_property": ["Our DFT code, r²SCAN single point with density of states (19 atoms, 6×6×6 k-mesh, 10×10×10 k-mesh for the density of states): 78 s on 16 vCPUs (AMD EPYC)."]}}